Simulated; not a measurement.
{"formula": "Cs2Ba2TeO6", "space_group": "C2/m", "property": "relaxed structure and formation energy", "method": {"name": "r²SCAN", "program": "dft", "known_error": "On oxides and halides in our tests, it missed measured formation enthalpies by 0.07 eV per atom and volumes by 1% on average. Its competing phases and elements may have used any of our builds. Put on one zero, their energies agreed within 0.13 meV per atom in nine of ten, but about one magnetic run in fifty ended in another state."}, "notes": ["A learned potential took the relaxation's first steps, and DFT finished it. No distortion of lower symmetry was looked for, except any that an order of spins or orbitals brings, so the crystal may be unstable against one.", "The values with spin–orbit coupling rest on a further run, with no atom moved. All the others leave it out.", "The hull is built from a list of measured and predicted phases of these elements, in the same method. Most of those were relaxed by a learned potential and then loosely by DFT, which in a few left the potential's cell as it was.", "A label such as O1 counts that element's sites, in the structure's order.", "The formation energy is relative to bcc Cs, bcc Ba, trigonal Te and O₂ molecules.", "Our list of phases has no other structure of this formula, so none was compared.", "The gap in r²SCAN is typically 20 to 30% too narrow, by our tests."], "structure": {"cell": {"a": 6.576, "b": 10.929, "c": 7.113, "beta": 105.16}, "sites": [["Cs", "4g", 0, 0.1673, 0], ["Ba", "4h", 0, 0.338, 0.5], ["Te", "2c", 0, 0, 0.5], ["O", "4i", 0.1918, 0, 0.3294], ["O", "8j", 0.1729, 0.1291, 0.6559]], "relaxed_in": "r²SCAN", "before_relaxation": {"source": "a calculated one from the Alexandria database", "space_group": "C2/m", "cell": {"a": 6.64, "b": 11.109, "c": 7.209, "beta": 104.17}, "sites": [["Cs", "4g", 0, 0.1638, 0], ["Ba", "4h", 0, 0.3377, 0.5], ["Te", "2c", 0, 0, 0.5], ["O", "4i", 0.196, 0, 0.329], ["O", "8j", 0.1706, 0.129, 0.6554]]}}, "values": {"formation_energy_eV_per_atom": -2.015, "energy_above_hull_meV_per_atom": 69, "cohesive_energy_eV_per_atom": 4.26, "band_gap_eV": 2.7, "gap_is_direct": true, "least_direct_gap_eV": 2.7, "density_g_per_cm3": 5.14, "volume_Å3_per_atom": 22.43, "magnetic_order": "none", "formation_energy_with_spin_orbit_eV_per_atom": -2.009, "band_gap_with_spin_orbit_eV": 2.7, "least_direct_gap_with_spin_orbit_eV": 2.7, "dimensions_of_bonding": 3, "is_polar": false, "nearest_neighbours_Å": {"Te–O": 1.96, "Ba–O": 2.66, "Cs–O": 2.98}, "neighbours": {"Cs": "6 O (2 at 2.98, 2 at 2.99 and 2 at 3.58 Å)", "Ba": "6 O (2 at 2.66, 2 at 2.69 and 2 at 2.73 Å)", "Te": "6 O (4 at 1.96 and 2 at 1.97 Å) [TeO₆ octahedron]", "O1": "1 Te at 1.97 Å, 2 Ba at 2.73 Å and 2 Cs at 2.98 Å", "O2": "1 Te at 1.96 Å, 2 Ba at 2.66 and 2.69 Å and 2 Cs at 2.99 and 3.58 Å"}, "shortest_distances_of_other_pairs_Å": {"Ba–Ba": 3.54, "Cs–Cs": 3.66, "Cs–Te": 4.0}, "lowest_mixture_of_other_formulas": [{"formula": "Ba3TeO6", "space_group": "P-1", "share_of_atoms": 0.455, "formation_energy_eV_per_atom": -2.497, "structure_is_by_analogy": true}, {"formula": "Cs4TeO5", "space_group": "I4", "share_of_atoms": 0.455, "formation_energy_eV_per_atom": -1.535, "structure_is_from": "OQMD"}, {"formula": "BaO", "space_group": "Fm-3m", "share_of_atoms": 0.091, "formation_energy_eV_per_atom": -2.759, "structure_is_from": "the Materials Project"}], "energy_above_that_mixture_meV_per_atom": 69}, "notes_on_the_results": {"notes": ["Through its 6 O, Ba shares edges with 3 Ba and 3 Te. Through its 6 O, Te shares edges with 6 Ba. That count leaves out Cs.", "No moments survive from a start with parallel spins.", "The band gap is direct, at Γ."]}, "run_times": {"relaxation_and_ground_state": ["The learned potential PET-MAD, first guess at the structure, which DFT may not use (11 atoms): 13 s on 4 vCPUs (AMD EPYC).", "r²SCAN single point, 3 runs (11 atoms): from 4 s (3×3×3 k-mesh) to 11 s (180 k-points) on 4 vCPUs (AMD EPYC), summing to 22 s.", "r²SCAN relaxation (11 atoms, 45 k-points, 5 steps): 11 s on 4 vCPUs (AMD EPYC).", "r²SCAN single point with band energies (11 atoms, 45 k-points, bands at 108 k-points): 6 s on 16 vCPUs (AMD EPYC).", "r²SCAN single point with band energies (11 atoms, 45 k-points, bands at 5 k-points): 5 s on 4 vCPUs (AMD EPYC).", "r²SCAN+SOC single point with band energies (11 atoms, 3×3×3 k-mesh, bands at 11 k-points): 10 s on 16 vCPUs (Intel Xeon).", "Together these used 7.7 vCPU-minutes."]}}